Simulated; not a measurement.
{"formula": "SrCd2Ga2", "space_group": "I4/mmm", "property": "optical response and colour of a metal", "method": {"name": "r²SCAN", "program": "dft", "known_error": "In our tests on 21 metals, its reflectance near 633 nm missed the measured one by 4 percentage points in the median, but by 19 to 28 in copper, TiN and AuAl₂, and in an earlier test by 38 in VN."}, "notes": ["The spectrum is that of independent particles, without local fields or spin–orbit coupling. The free electrons' damping isn't calculated, but taken as 0.1 eV. The transitions between bands are smeared by 0.1 eV, and their lifetimes, which would smooth peaks and dips, are left out.", "A reflectance is a flat surface's at normal incidence, and the colour is that of its mirror reflection in daylight. They and ε are means over polarisations. The film is free-standing and has that mean ε, and the sunlight is AM1.5G. The sphere is far smaller than the wavelength, and a value for a range is a mean over photon energy. The dip is the lowest clear local minimum from 390 to 750 nm, and its place is only rough.", "The lowest plasmon is taken as the first energy at which ε₁ rises through zero with an ε₂ under 2, or under 5 if that zero is sharp. The strongest peak of energy loss can lie far higher. Over 8 eV ε₁ often grazes zero, so the plasmon can be many eV wide, and another zero could have counted. Its energy hasn't been tested against measurement."], "values": {"unscreened_plasma_energy_of_free_electrons_eV": 5.68, "least_unscreened_plasma_energy_over_polarisations_eV": 5.11, "polarisation_of_plasmon_and_onset": "along c", "lowest_plasmon_eV": 10.69, "interband_onset_eV": null, "reflectance_percent": {"450 nm": 54, "550 nm": 53, "633 nm": 45, "650 nm": 44}, "permittivity_at_633_nm": {"ε1": 5.3, "ε2": 14}, "dip_in_reflectance": {"wavelength_nm": 660, "reflectance_percent": 44}, "interband_ε2": {"0.5 eV": 22, "0.75 eV": 17, "1 eV": 12, "1.25 eV": 11, "1.5 eV": 12, "2 eV": 15, "3 eV": 14, "5 eV": 4.3}, "colour_CIELAB": {"L*": 77, "a*": -4, "b*": -2, "C*": 5}, "sunlight_absorbed_by_an_opaque_piece_percent": 42, "daylight_through_a_10_nm_film_percent": 24, "width_of_hyperbolic_range_eV": 0.0, "absorption_of_a_small_sphere_in_water_um2_per_um3": {"400 to 700 nm": 15, "700 to 1350 nm": 8.4}, "mean_interband_ε2_from_800_to_2500_nm": 14}, "structure": {"cell": {"a": 4.54, "c": 11.35}, "sites": [["Sr", "2a", 0, 0, 0], ["Cd", "4d", 0, 0.5, 0.25], ["Ga", "4e", 0, 0, 0.3906]], "relaxed_in": "r²SCAN", "starting_structure": "a calculated one from the Materials Project"}, "ground_state": {"method": "r²SCAN", "program": "dft", "energy_above_hull_meV_per_atom": 0, "magnetic_order": "none"}, "notes_on_the_results": {"notes": ["The free electrons' plasma energy is 5.68 eV (5.1 across c and 6.7 along c). The plasmon is given for light polarised along c, where the crystal conducts best. That polarisation's ε₁ first rises through zero at 3.26 eV, but with an ε₂ of 12 that is too damped to count as a plasmon. The lowest zero that is sharp, or has little loss, is the plasmon at 10.69 eV.", "Up to 8 eV, the mean ε₂ of the transitions between bands has a local peak of 20 at 2.3 eV. For light polarised along c, the ε₂ of the transitions between bands is already over 1 at 0.3 eV, the lowest energy that is looked at, so no onset is given. A clear window, in which it stays under 1 just above the plasmon, is looked for only where the plasmon lies under 5 eV.", "At 633 nm, by axis, ε is 9.0 + 13i across c and −2.0 + 17i along c. Depending on the polarisation, it reflects 41% across c and 53% along c, a contrast of 12 points.", "Between 0.5 and 5 eV, a small sphere of it in water absorbs with its most prominent peak at 1.68 eV, where its cross-section for each volume is 12 μm² per μm³ and ε is −3.1 + 13i for the polarisation that absorbs most. By 5 eV that cross-section has risen further, to 119. The sphere's plasmon needs ε₁ near −3.5 and a small ε₂.", "From 1.28 eV to 2.55 eV, ε₁ is negative for one polarisation and positive for another, and that is the widest of several such stretches. But to count as hyperbolic it has to be larger in size than ε₂ in both, and no such range is 0.05 eV wide. Within that stretch it comes nearest at 2.26 eV, where ε is 5.6 + 22i across c and −3.9 + 16i along c."]}, "run_times": {"this_property": ["r²SCAN single point with independent-particle optics (5 atoms, 512 k-points, 39 empty bands): 3.6 min on 4 vCPUs (AMD EPYC)."]}}